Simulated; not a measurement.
{"material": "amorphous Ge₂₆Te₅₆Se₁₈", "family": "selector and phase-change alloys", "design": {"base": "Te", "second": "Se", "second_percent": 18, "third": "Ge", "third_percent": 26, "fourth": null, "fourth_percent": 0}, "nominal_atomic_percent": {"Ge": 26.0, "Se": 18.0, "Te": 56.0}, "method": "One cell of this glass, which learned potentials quenched from the melt and DFT then relaxed. One cell's values scatter about the glass's. The melts were cooled under a load, which was chosen to bring six trial glasses near their measured densities. So fast a quench leaves more disorder than a real glass has, and the composition may really crystallise or unmix. VASP then calculated the cells in r²SCAN+rVV10 at one k-point, without spin. A cell counts as relaxed if no force is over 0.15 eV/Å. A learned potential proposes how the ions follow a strain or a field, and directions in which it slides are pinned. That can leave one cell's modulus a fifth too high. The moduli are Voigt's averages, an upper bound. Neighbours are counted within 0.4 Å of the sum of their covalent radii but not across four-membered rings, and their means are over the atoms. The mean bond length averages each kind of bond's median. The formation energy is from the elements' crystals and molecules, whose runs had their own cutoff and k-meshes, with no correction. The electrons' responses are plain r²SCAN's. The spectrum is of independent electrons on a finer mesh, with the empty bands raised by HSE06's shift. Tauc's line is fitted where α is 100,000 to 400,000 per cm. The index is at 1550 nm, from that spectrum alone. The index leaves out the defects' absorption, below the Tauc gap or under 0.25 eV in r²SCAN. A nearly gapless cell's index can be a fifth from the others'.", "check_against_measurements": {"summary": "Against measurements on chalcogenide films and glasses, this method's mean error, and its root-mean-square error in a change, were: density 3% low and 4% (32 cases, and 1 with no value); Young's modulus 14% low and 20% (32 cases); index 7% high and 11% (18 cases); dielectric constant κ 4% high and 24% (8 cases, and 2 with no value); Tauc gap 22% low and 29% (27 cases). Over amorphous materials of all sorts, they were 1% high and 2% for 50 bond lengths, and 1% high and 13% for 53 coordination numbers. Between like materials the Tauc gap did no better than predicting no change. There were too few cases to judge dielectric constant κ. No formation energy or thermal conductivity was compared.", "properties": {"density": {"bar": "met", "least_change_taken_as_resolved": "10%"}, "Young's modulus": {"bar": "missed, with an error in a change of 20%, against a bar of 13% and 44% for predicting no change", "least_change_taken_as_resolved": "22%"}, "refractive index": {"bar": "missed, with an error in a change of 11%, against a bar of 3.5% and 22% for predicting no change", "least_change_taken_as_resolved": "13%"}, "mean bond length": {"bar": "missed, with an error in a change of 2.7% among films, against a bar of 2% and 22% for predicting no change", "least_change_taken_as_resolved": "4%"}, "mean coordination number": {"bar": "missed, with an error in a change of 13% (15% among films), against a bar of 10% and 69% for predicting no change", "least_change_taken_as_resolved": "17%"}}, "failed": {"Tauc gap, between like materials": "an error in a change of 29%, against a bar of 9% and 24% for predicting no change"}}, "atoms_in_the_cell": {"Ge": 26, "Se": 18, "Te": 56}, "density_g_per_cm3": 4.988, "youngs_modulus_gpa": 17.238, "mean_coordination": 2.58, "mean_bond_length_angstrom": 2.6, "formation_energy_ev_per_atom": -0.006, "refractive_index": 3.586, "tauc_gap_ev": 0.836, "bulk_modulus_gpa": 13.646, "shear_modulus_gpa": 6.684, "hse06_gap_between_levels_at_gamma_ev": 1.01, "failures": ["It gave no response to a field. The electrons didn't reach self-consistency."], "structure_from_the_learned_potential": {"cubic_cell_side_angstrom": 14.999, "positions_angstrom": {"Ge": [[14.0, 4.666, 10.548], [7.035, 9.159, 1.368], [7.925, 13.122, 7.118], [9.211, 0.489, 13.155], [13.651, 12.771, 7.265], [7.743, 5.677, 10.693], [14.125, 0.859, 5.2], [7.543, 9.58, 7.289], [12.879, 9.442, 8.762], [12.087, 2.77, 3.932], [3.689, 12.971, 13.373], [9.868, 6.922, 6.566], [12.722, 10.626, 1.084], [9.0, 1.063, 5.462], [0.953, 9.265, 1.635], [5.136, 7.579, 12.562], [0.923, 10.124, 6.522], [1.899, 10.018, 12.86], [0.052, 12.477, 3.854], [4.88, 14.462, 10.354], [5.217, 1.537, 13.403], [5.759, 14.296, 6.545], [6.287, 11.518, 4.243], [10.928, 6.452, 8.75], [0.416, 7.158, 8.175], [12.075, 2.733, 14.897]], "Se": [[9.681, 9.281, 6.312], [3.861, 1.311, 11.45], [4.856, 13.421, 4.531], [14.148, 3.229, 5.083], [14.724, 8.686, 10.075], [5.875, 11.198, 1.928], [4.658, 12.307, 11.32], [7.578, 11.457, 8.766], [12.156, 11.735, 8.79], [1.626, 10.693, 4.305], [3.406, 10.883, 14.491], [12.251, 0.406, 3.787], [5.682, 9.742, 5.706], [11.791, 4.046, 1.895], [0.854, 12.122, 7.771], [11.001, 8.506, 9.939], [12.982, 12.254, 5.026], [14.114, 2.348, 10.843]], "Te": [[10.036, 3.477, 5.338], [5.25, 7.541, 0.207], [8.456, 14.573, 3.352], [9.14, 9.696, 14.925], [5.399, 14.343, 14.834], [14.477, 12.552, 1.323], [1.271, 13.927, 13.015], [12.994, 5.951, 12.581], [13.662, 0.345, 7.731], [8.798, 12.032, 4.832], [14.516, 5.451, 1.899], [9.075, 6.06, 2.201], [1.59, 5.163, 9.989], [3.085, 8.43, 11.203], [11.477, 6.297, 4.714], [14.598, 2.331, 14.224], [7.001, 2.235, 8.92], [5.19, 5.079, 11.678], [7.417, 14.761, 9.98], [12.388, 13.578, 12.486], [7.019, 4.741, 0.811], [13.466, 8.64, 2.546], [12.834, 10.004, 13.521], [7.61, 2.517, 12.744], [8.92, 7.234, 12.474], [11.052, 0.689, 11.346], [7.352, 7.75, 3.531], [1.303, 14.718, 4.381], [9.759, 4.378, 9.68], [2.371, 7.303, 4.717], [2.04, 6.662, 1.89], [10.477, 0.736, 0.45], [6.8, 7.426, 8.712], [7.648, 1.87, 1.716], [13.647, 8.765, 6.317], [10.02, 14.605, 7.382], [6.443, 1.849, 6.151], [0.152, 8.46, 14.058], [2.624, 4.583, 13.082], [2.759, 8.668, 7.551], [10.912, 4.264, 13.124], [7.484, 5.796, 6.507], [0.435, 2.839, 1.803], [5.128, 2.009, 3.115], [2.743, 2.735, 6.257], [10.358, 11.601, 1.512], [7.031, 9.14, 11.67], [0.73, 11.805, 11.377], [0.97, 2.663, 8.74], [3.841, 5.215, 5.981], [8.161, 13.081, 13.359], [13.085, 5.181, 8.121], [3.835, 3.026, 0.025], [3.684, 14.279, 8.053], [5.409, 4.783, 3.31], [10.331, 11.814, 12.056]]}}, "structure_relaxed_by_dft": {"cubic_cell_side_angstrom": 15.155, "positions_angstrom": {"Ge": [[14.036, 4.789, 10.73], [7.002, 9.312, 1.306], [7.966, 13.179, 7.175], [9.371, 0.578, 13.202], [13.824, 12.869, 7.453], [7.703, 6.0, 10.762], [14.222, 0.831, 5.356], [7.616, 9.646, 7.192], [13.064, 9.501, 8.887], [12.24, 2.749, 3.938], [3.716, 13.205, 13.432], [9.956, 6.84, 6.688], [12.849, 10.637, 1.23], [9.212, 0.86, 5.219], [0.983, 9.279, 1.785], [5.025, 7.846, 12.768], [0.893, 10.219, 6.636], [1.838, 10.245, 13.125], [0.024, 12.599, 4.001], [4.928, 14.668, 10.368], [5.332, 1.511, 13.446], [5.846, 14.409, 6.564], [6.37, 11.588, 4.269], [11.018, 6.504, 8.886], [0.425, 7.189, 8.25], [12.405, 2.788, 15.021]], "Se": [[9.735, 9.174, 6.256], [3.966, 1.379, 11.49], [4.89, 13.444, 4.61], [14.214, 3.206, 5.233], [14.887, 8.708, 10.198], [5.957, 11.395, 1.952], [4.511, 12.519, 11.307], [7.58, 11.444, 8.766], [12.347, 11.804, 8.967], [1.599, 10.811, 4.414], [3.449, 11.148, 14.626], [12.406, 0.367, 3.859], [5.752, 9.727, 5.634], [12.022, 4.042, 1.91], [0.88, 12.204, 7.912], [11.096, 8.647, 9.95], [13.131, 12.391, 5.204], [14.131, 2.51, 11.182]], "Te": [[10.1, 3.394, 5.221], [5.001, 7.943, 0.214], [8.584, 14.575, 3.093], [9.193, 9.804, 15.052], [5.618, 14.434, 14.795], [14.558, 12.622, 1.469], [1.313, 14.239, 13.333], [12.968, 6.153, 12.692], [13.746, 0.291, 7.886], [8.809, 12.024, 4.98], [14.769, 5.447, 2.001], [8.98, 6.075, 1.817], [1.501, 5.321, 10.254], [2.975, 8.684, 11.374], [11.515, 6.168, 4.806], [14.941, 2.554, 14.35], [7.235, 2.101, 8.87], [5.154, 5.318, 11.921], [7.486, 14.824, 10.099], [12.625, 14.172, 12.227], [6.801, 4.706, 0.705], [13.627, 8.632, 2.65], [13.009, 10.035, 13.814], [7.69, 2.561, 12.879], [8.911, 7.749, 12.305], [10.831, 0.708, 11.059], [7.502, 7.792, 3.35], [1.272, 14.841, 4.57], [9.749, 4.566, 9.993], [2.484, 7.352, 4.952], [2.118, 6.714, 2.08], [10.824, 0.706, 0.258], [6.716, 7.54, 8.591], [8.078, 1.777, 1.646], [13.776, 8.848, 6.441], [10.097, 14.641, 7.29], [6.693, 1.742, 6.048], [0.232, 8.513, 14.301], [2.72, 4.513, 13.317], [2.746, 8.776, 7.678], [11.106, 4.277, 13.338], [7.546, 5.78, 6.566], [0.51, 2.822, 1.875], [5.552, 1.805, 3.083], [2.838, 2.822, 6.703], [10.454, 11.615, 1.572], [6.817, 9.431, 11.717], [0.608, 12.115, 11.758], [1.024, 2.811, 9.034], [3.915, 5.263, 6.228], [8.451, 13.281, 13.566], [13.163, 5.192, 8.254], [3.941, 2.849, 0.032], [3.739, 14.556, 8.052], [5.507, 4.595, 3.182], [10.839, 12.062, 12.46]]}}, "run_times": ["melt and quench on a learned NEP in LAMMPS, and an anneal on PET-MAD-S 1.6, 6 runs (100 atoms): 865 to 979 s each on 4 vCPUs (AMD EPYC, Intel Xeon).", "r²SCAN+rVV10 relaxation in VASP, 6 runs (100 atoms): 623 to 1,813 s each on 16 vCPUs (AMD EPYC, Intel Xeon).", "r²SCAN response to a field in VASP, with no result, 2 runs: 122 to 12,074 s each on 16 vCPUs (AMD EPYC).", "r²SCAN+rVV10 elastic constants in VASP, 6 runs (100 atoms): 952 to 4,220 s each on 16 vCPUs (AMD EPYC).", "HSE06 levels in VASP, 4 runs (100 atoms): 174 to 310 s each on 16 vCPUs (AMD EPYC, Intel Xeon).", "r²SCAN optical spectrum in VASP, 4 runs (100 atoms): 652 to 901 s each on 16 vCPUs (AMD EPYC, Intel Xeon).", "r²SCAN response to a field in VASP, 2 runs (100 atoms): 3,014 to 3,652 s each on 16 vCPUs (AMD EPYC).", "r²SCAN+rVV10 force constants in VASP, 2 runs (100 atoms): 642 to 811 s each on 16 vCPUs (AMD EPYC)."]}